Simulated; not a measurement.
{"formula": "VCr5Rh6", "space_group": "Immm", "property": "plasma frequency and Fermi velocity", "method": {"name": "r²SCAN", "program": "The DFT code and BoltzTraP2 26.3.1", "known_error": "In our tests on 28 metals, its plasma frequencies missed the measured ones by 13% in the median and were mostly too high, most of all in the magnets Fe and FeSn, at 1.7 and 2.6 times the measured."}, "notes": ["BoltzTraP2 interpolated the bands from 14820 irreducible k-points. The sums over the Fermi surface are at 300 K, without spin–orbit coupling. The plasma frequency is Drude's, unscreened. All electrons are taken to have one mean free path λ, which isn't calculated. Correlations that make electrons heavier are left out.", "These are the figures of the magnetic order that is given, and can change much with that order.", "The remaining notes are on the crystal's structure and ground state.", "r²SCAN puts the magnetic metals Cr, Fe and Co too low in energy beside many of their compounds, so one that has been made can seem unstable, most of all where that element is among its competing phases.", "r²SCAN can give a metal moments that are too large, or that the real one lacks, and can choose the wrong order.", "r²SCAN's large moments on Cr made several metals' volumes over 5% too large in our tests."], "values": {"plasma_frequency_eV": 3.4, "rms_fermi_velocity_1e5_m_per_s": 2.54, "resistivity_times_mean_free_path_1e-16_ohm_m2": 12.0, "lowest_plasma_frequency_eV": 2.95, "highest_plasma_frequency_eV": 3.79, "resistivity_times_mean_free_path_along_best_axis_1e-16_ohm_m2": 9.42, "resistivity_times_mean_free_path_along_worst_axis_1e-16_ohm_m2": 17.2}, "structure": {"cell": {"a": 3.918, "b": 7.174, "c": 11.622}, "sites": [["V", "2a", 0, 0, 0], ["Cr", "2d", 0.5, 0, 0.5], ["Cr", "4i", 0, 0, 0.3437], ["Cr", "4j", 0.5, 0, 0.1815], ["Rh", "4h", 0, 0.2743, 0.5], ["Rh", "8l", 0, 0.2377, 0.166]], "relaxed_in": "r²SCAN", "starting_structure": "a calculated one from the Alexandria database"}, "ground_state": {"method": "r²SCAN", "program": "dft", "energy_above_hull_meV_per_atom": 15, "magnetic_order": "antiferromagnetic"}, "notes_on_the_results": {"notes": ["The plasma frequency is 3.79 eV along a, 3.41 along b and 2.95 along c, with a root mean square of 3.40. On their own k-mesh, these sums have 0.93 states per eV and atom at the Fermi level.", "The resistivity times λ is 9.42 × 10⁻¹⁶ Ω m² along a, 11.6 along b and 17.2 along c, with a harmonic mean of 12.0."]}, "run_times": {"this_property": ["r²SCAN single point with band energies, 111 runs (24 atoms, 270 k-points, spin-polarised): from 57 s (bands at 160 k-points) to 5.6 min (bands at 241 k-points) on 16 vCPUs, summing to 4.5 h.", "BoltzTraP2, band interpolation and Boltzmann transport, 5 runs (24 atoms): from 5 s (38 bands, 50 irreducible k-points) to 28 s (38 bands, 1,938 irreducible k-points) on 4 vCPUs (Intel Xeon), summing to 53 s.", "BoltzTraP2, band interpolation and Boltzmann transport, 2 runs (24 atoms): 99 s (36 bands, 5,304 irreducible k-points) and 16 min (38 bands, 14,820 irreducible k-points) on 32 vCPUs.", "Together these used 81 vCPU-hours."]}}